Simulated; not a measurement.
{"formula": "Sr2InWO6", "space_group": "P2_1/c", "property": "lattice thermal conductivity", "of": {"temperature_K": 600}, "method": {"name": "the phonons' Boltzmann equation with three-phonon, four-phonon and isotope scattering but none by spins, and wave-like tunnelling between branches, on forces from r²SCAN+U", "program": "The DFT code, phono3py 4.13 and FourPhonon 1.3, with our own scripts for the force constants", "known_error": "Our test against measurement left out runs that failed such a check."}, "notes": ["The crystal is taken as perfectly ordered, and any mixing of its elements on one kind of site, as in a solid solution, would usually lower the conductivity, and greatly if their masses differ widely.", "The forces are those of the ferromagnetic state that was calculated, at 0 K. Heat that the spins carry is left out, and so is their scattering of phonons. That scattering would lower the lattice's part, above all where the spins are disordered. In our test at 300 K, MnF₂, MnO and MnTe, and NiO and Fe₂O₃ with a U, came out at 0.7 to 1.4 times their measured conductivities, but Cr₂O₃ at 3.4 times.", "Wavevectors q are in the reciprocal axes of the conventional cell.", "The values leave out spin–orbit coupling.", "The remaining notes are on the crystal's structure and ground state.", "The gap in r²SCAN+U may be too narrow, but a U on Mo or W can also open a gap in a crystal that is really a metal.", "The magnetic orders were compared without spin–orbit coupling, which is strong on W, and can change which is lowest.", "r²SCAN+U can choose the wrong magnetic order, or give one to a crystal that really has none.", "A U can give moments to a compound with one d electron that really has none, as it does the metal SrVO₃, and VO₂, whose ions really pair."], "caution": "Some of these results are doubtful; see the notes after them.", "structure": {"cell": {"a": 5.706, "b": 5.747, "c": 9.895, "beta": 124.67}, "sites": [["Sr", "4e", 0.2558, 0.0315, 0.7513], ["In", "2a", 0, 0, 0], ["W", "2d", 0.5, 0, 0.5], ["O", "4e", 0.1877, 0.0202, 0.2584], ["O", "4e", 0.2662, 0.6993, 0.0323], ["O", "4e", 0.3346, 0.2215, 0.0412]], "relaxed_in": "r²SCAN+U (U = 3 eV on W)", "starting_structure": "a calculated one from the Alexandria database"}, "values": {"conductivity_W_per_m_K": null}, "ground_state": {"method": "r²SCAN+U", "program": "dft", "energy_above_hull_meV_per_atom": 34, "magnetic_order": "ferromagnetic"}, "notes_on_the_results": {"notes": ["Those differ slightly, which adds to the error of any difference between the runs, and can by itself fail a check.", "The conductivity isn't settled, since the fitted force constants miss the cubic forces by 29.4%, where the limit is 25%. That is a failure of the fit, which in a magnet or a metal can come of the electrons changing their state as the atoms move.", "The solution itself came to 2.33 W/(m K), as a mean over directions. That and the figures below may be far off, and count as no values. The force constants were fitted to the forces in 70 randomly displaced supercells, with Born charges found by perturbation theory with PBEsol+U, on the crystal as relaxed in that, with a U of 6.2 eV on W.", "By direction, the solution came to 2.28 W/(m K) along a, 2.15 along b and 2.40 along c, and its principal values are 2.15, 2.26 and 2.58. The lowest lies along b.", "The heat capacity is 2.93 MJ/(m³ K). In displacements as large as classical thermal motion's, the cubic forces are 24% of the harmonic ones. The strongest bonds set that figure, which says little of a loosely held atom. Over all the modes, most of which carry little heat, the phonons' widths are on average 6.4% of their frequencies. Four-phonon collisions make 11% of the scattering of those that carry the heat.", "Half of the heat is carried by phonons below 58 cm⁻¹, and nine tenths below 167, in a spectrum that reaches 803 and whose widest gap runs from 733 to 773. Half is carried by free paths of over 13 nm, in modes that hold 0.59% of the heat capacity. Half is carried by phonons that are faster than 2.8 km/s, and half by those that live longer than 4.2 ps. These medians follow whichever modes still carry the heat, so more scattering can raise them.", "By frequency, in steps of 50 cm⁻¹ from zero, the shares of the heat are 41, 34, 12, 5, 2, 1 and 1%, with 4% above 350. By branch, counted from the lowest at each wavevector, the first 6 carry 20, 21, 27, 2, 4 and 1%, and the other 54 together 25%.", "These are the 8 modes with the largest shares of the heat on this mesh of 405 wavevectors, each with its number of equivalent wavevectors, its frequency, speed and lifetime, and their joint share: branch 3 at q = (1/9, 0, −1/5), ×2, 45 cm⁻¹, 5.9 km/s, 13 ps, 3.9%; branch 3 at q = (0, 1/9, 1/5), ×4, 60 cm⁻¹, 5.5 km/s, 8.2 ps, 3.6%; branch 3 at q = (1/9, 0, 0), ×2, 46 cm⁻¹, 5.6 km/s, 13 ps, 3.5%; branch 3 at q = (0, 0, 1/5), ×2, 49 cm⁻¹, 5.8 km/s, 10 ps, 2.9%; branch 3 at q = (0, 1/9, 0), ×2, 36 cm⁻¹, 5.3 km/s, 14 ps, 2.9%; branch 3 at q = (1/9, 1/9, −1/5), ×4, 57 cm⁻¹, 5.5 km/s, 6.2 ps, 2.6%; branch 3 at q = (1/9, 1/9, 0), ×4, 59 cm⁻¹, 5.5 km/s, 5.6 ps, 2.4%; branch 2 at q = (0, 0, 1/5), ×2, 26 cm⁻¹, 3.2 km/s, 21 ps, 1.9%. The modes nearest Γ also stand for the longer waves that the mesh misses, so their shares, and those of the lowest frequencies, depend on the mesh.", "It would be 10% higher without four-phonon scattering, the same with one isotope of each element, and the same by relaxation times, which treat every collision as resisting the flow. Tunnelling between modes gives 28% of it, or 0.65 W/(m K), which is left out of the shares of the heat above. Our own correction for the longest sound waves, which phono3py's mesh samples poorly, gives 12% of the conductivity. In grains of 100 nm, whose walls scatter every phonon, it is 2.00 W/(m K), or 86% as much. That includes 0.65 W/(m K) of tunnelling, which was calculated again with the walls' scattering added to the modes' widths. Of the heat in those grains, tunnelling aside, half is carried below 66 cm⁻¹ and nine tenths below 201, and the lowest three branches carry 61%. With tunnelling, the conductivity within such a grain is 1.98 W/(m K) along a, 1.88 along b and 2.03 along c. Tunnelling isn't calculated again for the mean values without four-phonon scattering and with one isotope of each element, but is held at 0.65 W/(m K).", "By the fitted force constants, the lowest optical mode at Γ is 93 cm⁻¹, with 50% of its kinetic energy on Sr, 27% on W, 12% on In and 11% on O; and the lowest mode of the waves that double the cell, at q = (0, 0, 1/2), is 60 cm⁻¹, moving the atoms mostly along b, with 36% of its kinetic energy on Sr, 30% on W, 20% on In and 14% on O. A mode can be low because its atoms are heavy, so these shares needn't show which atom is held most loosely.", "At 600 K its phonons are strongly damped. Heat then also shifts their frequencies, which is left out, and can change the value by a third or more.", "A separate calculation of its harmonic spectrum, by frozen waves, found no imaginary mode at its own wavevectors."]}, "run_times": {"this_property": ["Drawing of randomly displaced supercells: 2 s on 4 vCPUs (AMD EPYC).", "r²SCAN+U single point, 73 runs (spin-polarised): from 26 s (60 atoms, 2×2×2 k-mesh) to 6.8 min (100 atoms, 12 k-points) on 16 vCPUs, summing to 1.7 h.", "r²SCAN+U single point (80 atoms, 6 k-points, spin-polarised): 3.4 min on 16 vCPUs (AMD EPYC).", "PBEsol+U single point, 4 runs (20 atoms, spin-polarised): from 9 s (24 k-points, light settings) to 19 s (36 k-points) on 4 vCPUs (AMD EPYC), summing to 56 s.", "PBEsol+U single point (20 atoms, 150 k-points, spin-polarised): 17 s on 16 vCPUs (AMD EPYC).", "PBEsol+U search for the lowest filling of the orbitals, 2 runs (20 atoms, 12 k-points, spin-polarised, light settings): 10 s to 2.0 min each on 4 vCPUs (AMD EPYC).", "PBEsol+U relaxation (20 atoms, 36 k-points, spin-polarised, 9 steps): 16 s on 16 vCPUs (AMD EPYC).", "PBEsol+U single point with band energies, 2 runs (20 atoms, 150 k-points, spin-polarised): 15 s (bands at 20 k-points) and 29 s (bands at 97 k-points) on 16 vCPUs (AMD EPYC).", "PBEsol+U DFPT permittivity and Born charges with their ground state (20 atoms, 60 k-points, further k-points of its own for the field's response, spin-polarised): 74 s on 16 vCPUs (AMD EPYC).", "phono3py and FourPhonon, phonon Boltzmann transport with three-phonon scattering and randomly sampled four-phonon processes, after a fit of force constants to given forces (20 atoms, 405 three-phonon q-points): 6.3 min on 16 vCPUs (AMD EPYC).", "Together these used 30 vCPU-hours."]}}